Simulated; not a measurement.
{"formula": "Mg4Pd2Ga3", "space_group": "C2/m", "property": "plasma frequency and Fermi velocity", "method": {"name": "r²SCAN", "program": "The DFT code and BoltzTraP2 26.3.1", "known_error": "In our tests on 28 metals, its plasma frequencies missed the measured ones by 13% in the median and were mostly too high, most of all in the magnets Fe and FeSn, at 1.7 and 2.6 times the measured."}, "notes": ["BoltzTraP2 interpolated the bands from 2807 irreducible k-points. The sums over the Fermi surface are at 300 K, without spin–orbit coupling. The plasma frequency is Drude's, unscreened. All electrons are taken to have one mean free path λ, which isn't calculated. Correlations that make electrons heavier are left out."], "structure": {"cell": {"a": 13.689, "b": 4.288, "c": 5.52, "beta": 98.71}, "sites": [["Mg", "4i", 0.2154, 0, 0.1874], ["Mg", "4i", 0.4113, 0, 0.6237], ["Pd", "4i", 0.4053, 0, 0.1065], ["Ga", "2a", 0, 0, 0], ["Ga", "4i", 0.1454, 0, 0.6745]], "relaxed_in": "r²SCAN", "starting_structure": "a calculated one from the Alexandria database"}, "values": {"plasma_frequency_eV": 5.2, "rms_fermi_velocity_1e5_m_per_s": 8.34, "resistivity_times_mean_free_path_1e-16_ohm_m2": 16.1, "lowest_plasma_frequency_eV": 4.37, "highest_plasma_frequency_eV": 5.79, "resistivity_times_mean_free_path_along_best_axis_1e-16_ohm_m2": 13.7, "resistivity_times_mean_free_path_along_worst_axis_1e-16_ohm_m2": 20.9}, "ground_state": {"method": "r²SCAN", "program": "dft", "energy_above_hull_meV_per_atom": 21, "magnetic_order": "none"}, "notes_on_the_results": {"notes": ["The plasma frequency is 5.79 eV along b, 5.34 at 32° from the normal to the ab plane and 4.37 at 12° from [10−1], with a root mean square of 5.20. On their own k-mesh, these sums have 0.26 states per eV and atom at the Fermi level.", "The resistivity times λ is 13.7 × 10⁻¹⁶ Ω m² along b, 15.1 at 33° from the normal to the ab plane and 20.9 at 13° from [10−1], with a harmonic mean of 16.1."]}, "run_times": {"this_property": ["r²SCAN single point with band energies, 8 runs (9 atoms, 288 k-points): from 6 s (bands at 148 k-points) to 24 s (bands at 1,404 k-points) on 16 vCPUs (AMD EPYC), summing to 2.0 min.", "BoltzTraP2, band interpolation and Boltzmann transport, 4 runs (9 atoms, 6 bands): from 12 s (148 irreducible k-points) to 49 s (2,807 irreducible k-points) on 4 vCPUs (AMD EPYC), summing to 91 s.", "Together these used 39 vCPU-minutes."]}}